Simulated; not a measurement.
{"formula": "Ni4SnAs3", "space_group": "Imm2", "property": "core-level shift in X-ray photoemission", "of": {"line": "As 3d", "reference": "arsenic, in space group 166"}, "method": {"name": "r²SCAN without spin–orbit coupling, with a core electron lifted to the Fermi level on one atom in a supercell of 64 atoms, and the valence electrons relaxed (ΔSCF). Our own script subtracts the reference crystal's result", "program": "VASP 6.6.1", "known_error": "In our tests on 43 lines of metals it missed the measured shifts by 0.3 eV on average, and Pd's and Pt's in intermetallics were about 0.6 too high."}, "notes": ["The sites of As are numbered as the structure lists them, and a value without a site is the mean over its atoms.", "A positive shift is a higher binding energy than the reference's. The initial-state part is from the level's depth in the ground state, and the screening part is positive where the hole is screened less well than in the reference. Satellites, vibrations and surfaces are left out.", "The level's depth is from the crystal's own cell, and the screening part from two runs of the supercell with the same settings, with the hole and without. There the hole's atom is a species of its own, and the others may have softer PAW files.", "The reference was calculated at its measured structure."], "caution": "Some of these results are doubtful; see the notes after them.", "structure": {"cell": {"a": 3.649, "b": 10.171, "c": 6.341}, "sites": [["Ni", "4d", 0, 0.124, 0], ["Ni", "4d", 0, 0.3661, 0.0488], ["Sn", "2a", 0, 0, 0.3594], ["As", "2b", 0, 0.5, 0.3512], ["As", "4d", 0, 0.2654, 0.6913]], "relaxed_in": "r²SCAN", "starting_structure": "a calculated one, made by putting other elements into a structure from the Materials Project or the Crystallography Open Database and relaxing it with the learned potential PET-OMat"}, "values": {"binding_energy_from_the_fermi_level_eV": 40.95, "binding_energy_shift_eV": -0.75, "initial_state_part_eV": -0.45, "screening_part_eV": -0.3, "binding_energy_from_the_fermi_level_by_site_eV": {"As1": 40.97, "As2": 40.94}, "binding_energy_shift_by_site_eV": {"As1": -0.73, "As2": -0.76}, "initial_state_part_by_site_eV": {"As1": -0.45, "As2": -0.44}, "screening_part_by_site_eV": {"As1": -0.28, "As2": -0.32}, "counted_from": "the Fermi level", "reference_counted_from": "the Fermi level"}, "ground_state": {"method": "r²SCAN", "program": "our DFT code", "energy_above_hull_meV_per_atom": 11, "magnetic_order": "none"}, "notes_on_the_results": {"notes": ["In the supercell of the reference, arsenic, the hole raises the Fermi level by 0.2 eV, so these energies may all be too low by up to that much."]}, "run_times": {"this_property": ["VASP, r²SCAN ground state with its core levels, 2 runs: 33 s (2 atoms, 5,488 k-points) and 2.7 min (8 atoms, 864 k-points) on 16 vCPUs.", "VASP, r²SCAN ΔSCF core-level binding energy from a ground state and a core-hole run, 3 runs: from 2.6 min (32 atoms, 28 k-points) to 23 min (64 atoms, 32 k-points) on 16 vCPUs (AMD EPYC), summing to 44 min.", "Together these used 13 vCPU-hours.", "Its runs, timed or not, include those on its reference."]}}